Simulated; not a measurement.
{"formula": "Ca2Pd2Si", "space_group": "Fdd2", "property": "surface energy and work function", "of": {"face": "(0 1 0)", "terminations": ["half a plane of Ca, with Si at 0.71 Å beneath it as cut", "half a plane of Ca, with 2 Pd at 1.19 Å beneath it as cut"]}, "method": {"name": "r²SCAN on a slab", "program": "dft", "known_error": "In our r²SCAN tests, work functions were 0.2 eV too low on average and up to 0.7 (37 faces of 16 crystals), and five elements' mean surface energies within 21% of measurement; compounds' are untested."}, "notes": ["The surface stress is rough: in our test on one face of a metal, it went from 0.8 to 1.9 N/m with the mesh and the thickness.", "The cut leaves half of one plane on each side, and a face that ends in a whole plane can have very different values.", "The slab's two sides differ, so its energy and stress are their means, and any pair of numbers is in the order of the terminations.", "The slab is bare and stoichiometric. A learned potential (PET-OMat) chose its cut and starting positions, from which r²SCAN relaxed it, with its middle held. A reconstruction may have been missed, and no other thickness was tried."], "structure": {"cell": {"a": 9.905, "b": 15.155, "c": 5.597}, "sites": [["Ca", "16b", 0.0839, 0.2033, 0], ["Pd", "16b", 0.0925, 0.1276, 0.4958], ["Si", "8a", 0, 0, 0.2769]], "relaxed_in": "r²SCAN", "starting_structure": "a calculated one, made by putting other elements into a structure from the Materials Project or the Crystallography Open Database and relaxing it with the learned potential PET-OMat", "slab": {"atoms": 40, "thickness_A": 15.2, "surface_cell": {"a": 5.69, "b": 9.75, "gamma": 91.1}}}, "values": {"mean_surface_energy_J_per_m2": 1.17, "work_function_eV": [3.16, 3.12], "mean_tensile_surface_stress_averaged_over_directions_N_per_m": 1.1, "outer_atoms_move_out_from_slab_middle_A": [{"Ca": -0.2}, {"Ca": -0.23}]}, "ground_state": {"method": "r²SCAN", "program": "dft", "energy_above_hull_meV_per_atom": 0, "magnetic_order": "none"}, "notes_on_the_results": {"notes": ["The cut breaks 18.0 Ca–Pd (3.00 to 3.18 Å), 9.0 Ca–Ca (3.55 to 3.70 Å), 7.2 Pd–Si (2.43 to 2.47 Å) and 5.4 Ca–Si (3.20 to 3.45 Å) bonds per nm², besides 5.4 Ca–Si (3.55 Å) contacts, for the two new faces together.", "Another cut of this face gives 1.2 J/m², as the mean of its two sides.", "Another cut of this face gives 1.19 J/m²."]}, "run_times": {"this_property": ["The learned potential PET-OMat, first guess at the structure, which DFT may not use (10 atoms): 8 s on 4 vCPUs (AMD EPYC).", "The learned potential PET-OMat, screening and relaxations of candidate slabs, 3 runs (at most 112 atoms): from 42 s (1 face) to 3.3 min (13 faces) on 16 vCPUs (Intel Xeon), summing to 4.7 min.", "r²SCAN relaxation in a fixed cell, 7 runs (cell with vacuum): from 45 s (20 atoms, 49 k-points, 5 steps) to 3.3 min (60 atoms, 21 k-points, 5 steps) on 16 vCPUs (AMD EPYC), summing to 11 min.", "r²SCAN single point, 14 runs: from 27 s (10 atoms, 900 k-points) to 3.4 min (60 atoms, 40 k-points, cell with vacuum) on 16 vCPUs, summing to 20 min.", "Together these used 9.7 vCPU-hours.", "These runs were for 7 cuts of its faces together."]}}